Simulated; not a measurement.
{"material": "amorphous SiO₂/largely crystalline HfO₂ with an oxide layer of 50% Lu and 50% Pm", "family": "dipole layers between amorphous silica and largely crystalline hafnia", "design": {"dopant": "Lu", "codopant": "Pm", "share": 50}, "added_cations_1e14_per_cm2": {"Lu": 3.63, "Pm": 3.63}, "method": "Learned potentials made this structure. NEP89 quenched the two films, and PET-MAD relaxed them, and then, with every mass set to 25 u, melted the middle of the stack at 5000 K, held it at 3200 K for 4.5 ps, cooled it to 1400 K in 9 ps and then to 100 K, and relaxed it. r²SCAN in our DFT code at 500 eV (PAW, Γ point, dipole correction) then relaxed it for up to 12 steps, towards 0.12 eV/Å. Atoms tagged 0 stayed where the potentials put them, and those tagged 2 moved as one body. The undoped stacks' and crystalline oxides' values were calculated beforehand in our DFT code, with the same PAW files. A threshold shift is the vacuum step of a blank, which is the same stack with a layer of HfO₂, less this stack's. The learned potential is poor for open 4f shells, so it melted La in place of Pm, and only the DFT relaxation tells the two apart. There Pm is trivalent, with its 4f electrons held in the core, so their levels are left out of the gap.", "check_against_measurements": "This method missed its check: for six elements, differences between mean shifts were 0.32 V off, where 0.25 was allowed and predicting no change gives 0.44. That supports a large change's direction, and not its size. The other quantities are unchecked. No measured shift was compared for Lu. No measured shift was compared for Pm.", "limits": "There is no silicon channel, gate metal or fixed charge, and the layer was put at the interface by hand. The potentials have no explicit long-range electrostatics. PET-MAD's energies favour large dipoles more than r²SCAN's do, so it probably exaggerates differences between layers. The slab's free faces can set its gap. The melt's height is fixed by an assumed volume for each oxide, which the added thickness mostly repeats.", "note": "This is one small glass. Its step scatters from glass to glass by 0.6 to 1.2 V, depending on the layer, so only the mean of many is a prediction. A state's shares are as our DFT code divides it among the atoms, and another division would give other shares.", "caution": "Some of these results are doubtful; see the notes after them.", "zero_of_the_shifts": "The blank only adds HfO₂ to HfO₂, which should shift nothing, yet its vacuum step lies 0.26 ± 0.05 V from that of the stack with no layer, for an unknown cause. So the zero of these shifts is unsure by about that much, and those from the blank were mostly more negative than the measured ones.", "threshold_shift_of_all_cells_V": {"mean": -0.48, "standard_error": 0.073, "cells": 127, "mean_from_the_stack_with_no_layer": -0.215}, "r2SCAN": {"vacuum_step_hafnia_less_silica_eV": -1.317, "slab_gap_eV": 4.075, "highest_filled_state_shares": {"Si": 0.0, "O": 0.92, "Hf": 0.05, "Lu": 0.03, "Pm": 0.0}, "lowest_empty_state_shares": {"Si": 0.0, "O": 0.4, "Hf": 0.59, "Lu": 0.0, "Pm": 0.01}, "threshold_shift_V": -0.288, "largest_force_left_eV_per_angstrom": 0.11, "dopants": {"Lu": {"effective_coordination_number": 5.22, "oxygen_bond_angstrom": 2.222, "share_of_its_oxygens_on_Si": 0.42, "share_of_its_oxygens_on_Hf": 0.68}, "Pm": {"effective_coordination_number": 5.39, "oxygen_bond_angstrom": 2.375, "share_of_its_oxygens_on_Si": 0.5, "share_of_its_oxygens_on_Hf": 0.72}}, "Si_O_Si_bridges": 40, "oxygens_on_one_Si": 16, "O_O_bonds": 0}, "structure_from_the_learned_potentials": {"cell_angstrom": [10.5, 10.5, 30.0], "elements": "Si Si O O Si O O Si O Si Si Si O O O O Si Si O O O O Si O O O O O Si O Si O O O O O Si O Si O Si O O O O O O O O O Si O Si Si Si Si O Si O O O O O Si Si O O O O O O Si O Hf O Hf O O O O O O O O O Hf O Hf Hf O O O O O O Hf Hf O Hf Hf O O O O O O Hf Hf O Hf Hf Hf O O Hf O Hf O O Hf O Hf O O Hf Hf O Hf O O O O O O Hf O O O O Hf O Hf O O O Lu Pm O O Pm O Lu O O O O Lu Lu Pm O O Pm O O", "tags": "01100001000110100010110101011010010101101011100000010111000111101101010122212111112121121221121211112112222111212221222222221211222111221122111111111111111111111111", "positions_angstrom": [[4.136, 7.156, 6.683], [7.837, 9.387, 13.199], [7.536, 2.107, 11.255], [8.192, 3.64, 9.001], [0.783, 10.255, 6.335], [3.46, 0.611, 9.367], [5.888, 6.121, 8.901], [2.726, 6.62, 11.076], [10.328, 5.417, 8.28], [1.398, 2.364, 6.828], [1.23, 7.497, 6.254], [3.063, 4.595, 16.276], [8.354, 8.934, 11.724], [1.045, 3.868, 6.404], [3.453, 2.59, 10.974], [9.166, 0.664, 9.2], [3.33, 0.616, 7.759], [4.938, 7.411, 9.298], [3.081, 5.023, 11.244], [4.761, 0.127, 7.22], [9.398, 1.704, 13.155], [5.617, 4.379, 11.036], [5.347, 4.935, 7.879], [3.141, 0.058, 11.961], [4.253, 4.158, 8.788], [2.284, 7.524, 12.302], [7.31, 9.97, 7.436], [1.464, 6.539, 10.082], [8.742, 7.428, 11.296], [4.71, 5.647, 6.564], [8.399, 3.308, 10.578], [0.608, 2.029, 8.209], [0.932, 1.259, 5.699], [1.188, 1.055, 10.582], [3.703, 7.352, 8.242], [1.398, 0.448, 14.084], [5.804, 9.42, 7.504], [7.094, 2.664, 13.994], [6.694, 5.314, 11.903], [8.168, 1.87, 7.054], [10.474, 1.598, 9.637], [9.794, 10.191, 6.931], [9.178, 9.562, 14.131], [7.092, 0.296, 12.998], [0.721, 5.252, 14.026], [0.265, 6.257, 5.81], [1.03, 7.616, 7.883], [5.348, 8.243, 6.436], [2.071, 10.156, 7.353], [5.714, 8.797, 9.008], [7.937, 3.423, 7.428], [9.978, 2.855, 10.564], [8.584, 0.428, 7.678], [2.837, 1.059, 10.758], [4.134, 4.02, 10.469], [0.013, 6.72, 13.88], [6.418, 3.913, 7.251], [10.377, 4.962, 6.717], [2.784, 7.264, 5.826], [4.195, 7.277, 10.705], [9.827, 6.898, 12.404], [8.131, 4.473, 11.671], [7.288, 3.183, 16.683], [0.256, 6.779, 9.048], [7.807, 1.736, 12.831], [7.285, 6.698, 11.222], [2.973, 2.084, 7.13], [9.489, 7.403, 9.836], [0.846, 8.879, 5.484], [6.042, 5.665, 13.311], [8.918, 4.305, 6.473], [6.886, 2.054, 15.506], [3.53, 0.273, 24.452], [10.149, 7.27, 22.989], [6.016, 2.021, 22.689], [0.65, 7.351, 19.102], [6.013, 5.52, 22.696], [2.295, 8.574, 18.823], [7.886, 8.772, 18.368], [10.027, 3.993, 20.879], [9.274, 6.51, 14.951], [2.457, 10.29, 16.773], [0.764, 9.019, 22.696], [7.83, 0.323, 20.331], [0.762, 5.521, 22.702], [6.108, 3.976, 18.186], [9.887, 7.202, 20.774], [2.236, 2.021, 24.081], [6.258, 7.291, 18.542], [8.778, 3.769, 24.457], [8.739, 2.026, 22.493], [5.084, 8.879, 18.819], [10.306, 9.421, 19.461], [3.492, 2.028, 22.497], [7.495, 5.484, 18.319], [10.149, 3.771, 22.986], [6.673, 1.902, 20.667], [5.532, 2.074, 18.979], [3.628, 1.956, 20.137], [8.525, 8.825, 20.306], [6.014, 9.02, 22.693], [10.219, 10.371, 16.808], [0.07, 1.832, 18.69], [3.49, 9.019, 22.5], [3.527, 3.77, 24.455], [8.736, 5.52, 22.5], [2.235, 5.519, 24.085], [10.096, 0.73, 14.936], [2.824, 3.43, 15.083], [8.637, 5.326, 20.187], [2.235, 9.019, 24.084], [1.358, 0.186, 18.419], [8.778, 0.273, 24.447], [8.776, 7.27, 24.459], [7.484, 9.019, 24.081], [6.346, 7.289, 16.534], [10.152, 0.271, 22.98], [6.337, 3.769, 24.506], [3.487, 5.52, 22.499], [7.486, 2.021, 24.077], [3.527, 7.27, 24.454], [4.902, 0.271, 22.982], [6.339, 0.272, 24.507], [1.087, 3.769, 24.513], [3.7, 5.38, 20.411], [7.484, 5.519, 24.084], [4.343, 3.844, 17.036], [2.36, 9.257, 13.318], [1.089, 0.272, 24.507], [1.086, 7.272, 24.516], [6.336, 7.271, 24.509], [7.371, 7.138, 20.342], [4.973, 0.425, 20.899], [5.457, 1.428, 15.799], [4.898, 3.77, 22.981], [8.738, 9.017, 22.498], [7.586, 3.435, 19.787], [5.024, 3.607, 20.91], [0.764, 2.022, 22.693], [4.899, 7.268, 22.983], [2.7, 1.904, 18.331], [3.776, 9.106, 20.213], [4.4, 7.276, 20.905], [2.458, 0.252, 20.222], [0.953, 7.98, 14.438], [2.285, 8.102, 16.32], [8.535, 8.344, 16.117], [1.674, 4.53, 17.165], [3.68, 8.666, 14.607], [1.178, 3.13, 13.388], [2.572, 3.613, 20.458], [5.318, 7.115, 14.687], [4.997, 5.619, 18.874], [10.037, 5.47, 18.734], [0.008, 2.698, 15.352], [3.428, 6.143, 15.873], [0.923, 3.794, 19.226], [3.514, 1.704, 16.337], [9.93, 4.761, 16.34], [0.377, 7.436, 17.145], [2.006, 6.005, 19.668], [8.6, 0.965, 18.086], [8.054, 0.926, 15.771], [6.922, 8.399, 14.071]]}, "structure_after_r2SCAN": {"cell_angstrom": [10.5, 10.5, 30.0], "elements": "Si Si O O Si O O Si O Si Si Si O O O O Si Si O O O O Si O O O O O Si O Si O O O O O Si O Si O Si O O O O O O O O O Si O Si Si Si Si O Si O O O O O Si Si O O O O O O Si O Hf O Hf O O O O O O O O O Hf O Hf Hf O O O O O O Hf Hf O Hf Hf O O O O O O Hf Hf O Hf Hf Hf O O Hf O Hf O O Hf O Hf O O Hf Hf O Hf O O O O O O Hf O O O O Hf O Hf O O O Lu Pm O O Pm O Lu O O O O Lu Lu Pm O O Pm O O", "tags": "01100001000110100010110101011010010101101011100000010111000111101101010122212111112121121221121211112112222111212221222222221211222111221122111111111111111111111111", "positions_angstrom": [[4.136, 7.156, 6.683], [7.494, 9.283, 12.888], [7.351, 2.054, 11.023], [8.192, 3.64, 9.001], [0.783, 10.255, 6.335], [3.46, 0.611, 9.367], [5.888, 6.121, 8.901], [2.736, 6.607, 11.069], [10.328, 5.417, 8.28], [1.398, 2.364, 6.828], [1.23, 7.497, 6.254], [2.627, 4.353, 15.919], [8.068, 8.853, 11.431], [1.045, 3.868, 6.404], [3.424, 2.556, 10.953], [9.166, 0.664, 9.2], [3.33, 0.616, 7.759], [4.938, 7.411, 9.298], [3.076, 5.015, 11.158], [4.761, 0.127, 7.22], [9.033, 1.555, 12.971], [5.611, 4.261, 10.981], [5.347, 4.935, 7.879], [3.023, -0.0, 11.971], [4.253, 4.158, 8.788], [2.385, 7.437, 12.374], [7.31, 9.97, 7.436], [1.416, 6.612, 10.141], [8.605, 7.377, 11.093], [4.71, 5.647, 6.564], [8.338, 3.244, 10.554], [0.608, 2.029, 8.209], [0.932, 1.259, 5.699], [1.166, 1.047, 10.575], [3.703, 7.352, 8.242], [1.106, 0.502, 14.042], [5.804, 9.42, 7.504], [6.662, 2.439, 13.756], [6.655, 5.183, 11.862], [8.168, 1.87, 7.054], [10.466, 1.588, 9.629], [9.794, 10.191, 6.931], [8.834, 9.461, 13.827], [6.725, 0.165, 12.625], [0.33, 5.195, 13.896], [0.265, 6.257, 5.81], [1.03, 7.616, 7.883], [5.348, 8.243, 6.436], [2.071, 10.156, 7.353], [5.714, 8.797, 9.008], [7.937, 3.423, 7.428], [9.932, 2.808, 10.606], [8.584, 0.428, 7.678], [2.819, 1.031, 10.768], [4.111, 3.968, 10.445], [-0.298, 6.699, 13.712], [6.418, 3.913, 7.251], [10.377, 4.962, 6.717], [2.784, 7.264, 5.826], [4.195, 7.285, 10.701], [9.727, 6.931, 12.178], [8.1, 4.326, 11.742], [6.683, 2.694, 16.46], [0.256, 6.779, 9.048], [7.451, 1.599, 12.591], [7.234, 6.514, 11.095], [2.973, 2.084, 7.13], [9.405, 7.399, 9.674], [0.846, 8.879, 5.484], [5.958, 5.526, 13.236], [8.918, 4.305, 6.473], [6.313, 1.685, 15.184], [2.958, -0.085, 24.065], [9.578, 6.912, 22.601], [5.444, 1.663, 22.301], [0.129, 7.003, 18.776], [5.442, 5.162, 22.308], [1.789, 8.194, 18.489], [7.386, 8.479, 17.992], [9.498, 3.656, 20.486], [8.882, 6.542, 14.664], [1.853, 9.978, 16.508], [0.193, 8.661, 22.309], [7.313, 0.014, 19.873], [0.191, 5.163, 22.314], [5.532, 3.623, 17.88], [9.327, 6.823, 20.399], [1.665, 1.663, 23.693], [5.8, 6.95, 18.143], [8.207, 3.411, 24.07], [8.168, 1.668, 22.106], [4.516, 8.473, 18.378], [9.838, 9.048, 19.169], [2.921, 1.67, 22.109], [6.947, 5.107, 17.977], [9.578, 3.413, 22.598], [6.12, 1.538, 20.304], [4.964, 1.7, 18.616], [3.079, 1.614, 19.719], [8.005, 8.52, 19.898], [5.443, 8.662, 22.306], [9.615, 10.165, 16.57], [-0.514, 1.522, 18.437], [2.919, 8.661, 22.112], [2.956, 3.412, 24.068], [8.165, 5.162, 22.113], [1.664, 5.161, 23.698], [9.698, 0.592, 14.754], [2.313, 3.236, 14.712], [8.116, 4.975, 19.807], [1.664, 8.661, 23.696], [0.73, -0.104, 18.122], [8.207, -0.085, 24.06], [8.205, 6.912, 24.071], [6.913, 8.661, 23.694], [6.011, 7.05, 16.151], [9.581, -0.087, 22.593], [5.766, 3.411, 24.119], [2.916, 5.162, 22.111], [6.915, 1.663, 23.69], [2.956, 6.912, 24.066], [4.331, -0.087, 22.595], [5.768, -0.086, 24.119], [0.516, 3.411, 24.125], [3.178, 5.056, 20.027], [6.913, 5.161, 23.696], [3.83, 3.496, 16.678], [2.132, 9.219, 13.302], [0.518, -0.086, 24.119], [0.515, 6.914, 24.129], [5.765, 6.913, 24.122], [6.845, 6.829, 19.947], [4.437, 0.052, 20.512], [4.831, 1.12, 15.298], [4.327, 3.412, 22.594], [8.167, 8.659, 22.111], [7.082, 3.014, 19.389], [4.511, 3.276, 20.505], [0.193, 1.664, 22.306], [4.328, 6.91, 22.595], [2.076, 1.644, 17.954], [3.269, 8.757, 19.82], [3.871, 6.937, 20.535], [1.937, -0.087, 19.837], [0.679, 7.929, 14.249], [1.948, 7.814, 16.187], [7.987, 8.315, 15.755], [1.247, 4.371, 16.819], [3.386, 8.638, 14.614], [0.574, 3.026, 13.25], [2.057, 3.277, 20.09], [4.937, 6.98, 14.384], [4.446, 5.327, 18.475], [9.518, 5.133, 18.34], [-0.572, 2.588, 15.192], [3.086, 5.885, 15.538], [0.436, 3.452, 18.821], [2.872, 1.385, 15.891], [9.593, 4.812, 16.022], [-0.053, 7.092, 16.805], [1.458, 5.669, 19.378], [7.998, 0.879, 17.748], [7.474, 0.541, 15.467], [6.551, 8.315, 13.754]]}, "notes_on_the_results": {"known_limit": "Where our DFT code holds a lanthanide's 4f shell in the core, it uses pslibrary's PAW files with an added f projector. That projector was set by agreement with VASP, so a repeat in VASP isn't wholly independent. "}, "run_times": ["melt and quench of 2 cells with the learned potential PET-MAD, 64 runs (164 atoms): 2,799 to 5,466 s each on 4 vCPUs (AMD EPYC, Intel Xeon).", "r²SCAN relaxation in our DFT code, 128 runs (164 atoms): 192 to 1,588 s each on 16 vCPUs (AMD EPYC, Intel Xeon).", "HSE06 single point in our DFT code, 4 runs (164 atoms): 889 to 1,066 s each on 16 vCPUs (Intel Xeon)."]}